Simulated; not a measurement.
{"formula": "Li3OBr", "space_group": "Pm-3m", "property": "orbital make-up of the electronic states", "method": {"name": "r²SCAN, with Löwdin's projections of the states", "program": "our DFT code", "known_error": "In our tests on 61 crystals, our DFT code and VASP agreed within 0.05 eV on a centre and 1 point on a share nine times in ten, but another choice of orbitals often changes a share by 10 to 60% of itself, and typically moves a centre by 0.1 eV, or by 0.3 for an early metal's d and 0.7 for a metal's p."}, "notes": ["Our DFT code projects the states on free atoms' orbitals, made orthogonal by Löwdin's method, and our own script averages over energy, so counts and shares are approximate.", "A shell's centre is the mean energy of the middle 80% of its filled states, over all its element's atoms, and its marks are the means around their 10% and 90% points. Its count includes its share of the bonds, so a formally empty shell has one too.", "What a shell has below the lowest energy that is counted, as in the 2s bands of N, O and F, is left out, so its count can be short.", "Energies are from the valence-band top, and states are counted down to −12 eV. A shell may have gaps between its marks, so its centre is a mean and needn't be a level. Weight in a distant band can pull a mark far out, and the centre too.", "The shares of the highest filled and the lowest empty state are means over any states that are degenerate with them. Those within 0.3 eV can differ, since a flatter band nearby can outweigh that state.", "These states are calculated without spin–orbit coupling, which would split Br 4p.", "The remaining notes are on the crystal's structure and ground state.", "The gap in r²SCAN is typically 20 to 30% too narrow, by our tests."], "caution": "Some of these results are doubtful; see the notes after them.", "values": {"filled_shells": {"O 2p": {"electrons_per_atom": 5.5, "centre_eV": -0.73, "lower_mark_eV": -1.9, "upper_mark_eV": -0.3}, "Br 4p": {"electrons_per_atom": 5.7, "centre_eV": -3.16, "lower_mark_eV": -4.0, "upper_mark_eV": -1.4}}, "shares_within_0.3_eV_of_the_valence_band_top_percent": {"O 2p": 80, "Br 4p": 15, "the rest": 4}, "shares_within_0.3_eV_of_the_conduction_band_bottom_percent": {"O 2p": 1, "the rest": 98}, "shares_of_the_highest_filled_state_percent": {"O 2p": 82, "Br 4p": 15, "the rest": 3}, "shares_of_the_lowest_empty_state_percent": {"the rest": 100}}, "structure": {"cell": {"a": 3.953}, "sites": [["Li", "3c", 0, 0.5, 0.5], ["O", "1b", 0.5, 0.5, 0.5], ["Br", "1a", 0, 0, 0]], "relaxed_in": "r²SCAN", "starting_structure": "a calculated one from the Materials Project"}, "ground_state": {"method": "r²SCAN", "program": "our DFT code", "energy_above_hull_meV_per_atom": 40, "magnetic_order": "none"}, "notes_on_the_results": {"notes": ["The rest of the states lies in shells that aren't named, such as most elements' outer s, or in no orbital, as between the atoms. At the conduction-band bottom it is so large that the named shells are a poor description. Most metals' empty p shells aren't projected on, so their neighbours' counts and shares take in part of that weight."]}, "run_times": {"this_property": ["Our DFT code, r²SCAN single point with density of states (5 atoms, 7×7×7 k-mesh, 14×14×14 k-mesh for the density of states): 5 s on 4 vCPUs (AMD EPYC)."]}}